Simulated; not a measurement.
{"formula": "VN", "space_group": "Fm-3m", "property": "dilute substitutional solute", "of": {"solute": "Mo"}, "method": {"name": "r²SCAN supercell, relaxed in a fixed cell and corrected for its strain", "program": "dft", "known_error": "In pure non-magnetic metals, plain r²SCAN missed 22 measured heats of solution by 0.13 eV on average and up to 0.5, 32 changes of volume by 0.6 Å³ and up to 3.8, with transition metals' the worst, and 18 bindings with a vacancy by 0.07 eV and up to 0.2, and all three heats at saturation were 0.3 to 0.7 eV too high; no compound was checked; no magnet was checked in this functional."}, "notes": ["Those differ slightly, which adds to the error of any difference between the runs, and can by itself fail a check.", "One atom of Mo took the place of one of V or N in an antiferromagnetic supercell of 88 atoms that repeats every 9.7 Å, and the atoms were relaxed in the fixed cell. Each of two unlike sites was calculated.", "No site between the atoms was calculated. Each relaxation kept its starting symmetry, so a lower form with less would have been missed. Zero-point motion and the entropy of vibrations are left out.", "The remaining notes are on the crystal's structure and ground state.", "A real form can lie above another if it is made at high pressure or temperature. DFT can also misrank two forms, as r²SCAN puts rutile above anatase, and hcp Co above bcc.", "r²SCAN can give a metal moments that are too large, or that the real one lacks, and can choose the wrong order."], "caution": "The crystal's structure or ground state is in some doubt; see the notes after the results.", "values": {"replaces": "V", "heat_of_solution_from_its_element_eV": 0.66, "chemical_potential_of_the_replaced_atom_for_that_heat_from_its_element_eV": -1.42, "heat_of_solution_at_saturation_eV": 1.46, "change_of_volume_Å3_per_solute_atom": 3.4, "solute_moment_μB": 0.3}, "structure": {"cell": {"a": 4.148}, "sites": [["V", "4a", 0, 0, 0], ["N", "4b", 0.5, 0.5, 0.5]], "relaxed_in": "r²SCAN", "starting_structure": "a measured one from the Crystallography Open Database"}, "ground_state": {"method": "r²SCAN", "program": "dft", "energy_above_hull_meV_per_atom": 132, "magnetic_order": "antiferromagnetic"}, "notes_on_the_results": {"notes": ["Its heat of solution on V is 0.66 eV, counted from bcc Mo (space group Im-3m). That is for the growth of the host that favours the solute most, with a chemical potential, counted from the element at 0 K, of −1.42 eV for V, in equilibrium with N₂ gas at 1000 K and 1 bar. It would be 8.50 eV on N, in the growth that favours each. At saturation the heat on V is 1.46 eV, with chemical potentials, counted from the elements at 0 K, of −0.25 eV for Mo and −0.87 eV for V, in equilibrium with solid V₃MoN₄ from our own calculations. The higher that is, the less dissolves.", "Relaxing moves the nearest atoms: 6 N by 0.04 Å outwards on average. By the cell's stress and the host's bulk modulus, each atom of Mo would swell the crystal by 3.4 Å³, or 38% of a mean atom's volume. The Mo has a moment of 0.30 μB. A real solute's may fluctuate or be screened, which this calculation can't show, and its size and heat depend on it.", "The remaining notes are on the crystal's structure and ground state.", "The crystal lies 132 meV per atom above another structure of this formula, one from the Materials Project in space group P-6m2.", "In its magnetic order, a distortion strains the crystal by up to 2.0%, which is averaged out in the structure that is given."]}, "run_times": {"this_property": ["Choice of a supercell: 2 s on 16 vCPUs (AMD EPYC).", "r²SCAN single point, 8 runs (spin-polarised): from 24 s (4 atoms, 4,620 k-points) to 8.8 min (88 atoms, 210 k-points) on 16 vCPUs (AMD EPYC), summing to 22 min.", "r²SCAN relaxation in a fixed cell, 3 runs (88 atoms, 3×3×3 k-mesh, spin-polarised): from 1.7 min (4 steps) to 2.2 min (5 steps) on 16 vCPUs (AMD EPYC), summing to 6.0 min.", "r²SCAN relaxation in a fixed cell (88 atoms, 3×3×3 k-mesh, spin-polarised, 8 steps): 27 min on 16 vCPUs (AMD EPYC).", "r²SCAN single point (88 atoms, 3×3×3 k-mesh, spin-polarised): 5.6 min on 16 vCPUs (AMD EPYC).", "Together these used 16 vCPU-hours.", "Its runs, timed or not, include those on the perfect crystal, but not any shared ones behind its elements' energies and its competing phases."]}}